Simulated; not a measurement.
{"material": "amorphous Si₄O₅N₂", "defect": "Cu in place of Si", "method": "These results are calculated by density functional theory, in the hybrid HSE06 unless a key names another functional. The film is modelled by 6 periodic cells, with no surface, which were chosen from 32 for a low energy, a wide gap and few dangling bonds. First learned NEP potentials quenched them from the melt at about 4 K/ps and a chosen density, with springs against gas molecules, and the learned PET-MAD-S 1.6 annealed those. r²SCAN then aged each by keeping whichever of over 100 local disturbances lowered it, and r²SCAN+rVV10 relaxed it to zero stress. Plain r²SCAN then relaxed its atoms once more. Each site is a random Si atom of a cell. The film only relaxes about the defect, and isn't melted or annealed with it, so an impurity that was there during growth may be bonded otherwise. Our plane-wave PAW DFT code relaxed each charge at fixed volume and spin, first in r²SCAN (500 eV) from distorted starts and from the neighbouring charges' structures, and then in HSE06 (450 eV) from the best of those, at the k-point (¼, ¼, ¼), with Γ too for the band edges. Spin–orbit coupling and zero-point motion are left out. Charged cells have Kumagai and Oba's correction, and vertical levels that of Gake et al., both in our own code, with the film's dielectric constants from perturbation theory in r²SCAN, at Γ in one to three of its cells. A carrier that is trapped away from the defect gets a point charge of its own, even in a neutral cell. Where such a neutral has one pair and no spin, the defect's point charge is shifted by the dipole of the ions' moves. With a distant carrier the correction is rough, and can be off by more than the error stated below.", "known_error": "In our tests, mostly on vacancies, H and main-group guests in oxides and nitrides, a site's thermodynamic level in HSE06 moved by 0.05 eV in VASP at the same structures (root mean square), by 0.2 in a cell four times as large, and by 0.2 with 60% more starts, which moved a mean of six sites by 0.1. Most hardly moved, and a few by 1 eV or more. Those starts moved HSE06's vertical levels by 0.4 eV, and formation energies in both HSE06 and r²SCAN by 0.2, apart from two sites in Si₃N₄. Where we compared them, HSE06's gaps of such cells lay from about 1.5 eV under measured ones (SiO₂ and AlN) to about 1 over (Nb₂O₅), so whether a level near an edge is in a real film's gap isn't settled.", "check_against_measurements": "We found no measured level of an identified defect in an amorphous nitride. In HSE06, eleven vertical levels in amorphous oxides were 0.9 eV from measured absorption, photoemission and detrapping energies (root mean square), which misses our bar of 0.6, though an absorption also has the attraction that these leave out. The error in a change was 1.2 eV, against 2.1 for predicting none. HSE06's thermodynamic levels in two silicate glasses failed against redox potentials in melts: under 80% of pairs were in order, and changes were worse than predicting none. A melt compensates each charge and these cells don't, and the errors follow the defect's charge, by about 1 eV for each unit.", "warnings": ["Some of these results are doubtful; see the notes after them."], "definitions": "A level is the Fermi level at which two relaxed charges are equal in energy, whatever barrier lies between them. A vertical level keeps the atoms of its first charge, and has no attraction between electron and hole. Each method's edges are its own highest filled and lowest empty levels of the same cell with nothing added. They can be tail states, and they and the film's own traps can lie on the miscoordinated atoms that a fast quench leaves. U is the level at which a charge gains an electron less that at which it loses one. It is given only at sites where every carrier is on or beside the defect, and the spin on the Cu changes in both steps with no bond between anions made or broken, so its mean needn't be the difference of the mean levels. A carrier counts as spread if under about half of it lies in a sphere of 15 atoms' volume. So small a cell can't hold a shallow, hydrogen-like state. A state with no unpaired electron is spin-restricted. Some vertical levels' final states were also tried with two unpaired electrons, of parallel or opposed spins, and the lowest that is on or beside the defect counts. Each method has its own state of each charge, which is the lowest that it found before any correction, except that one with a spread carrier has to be 0.7 eV lower to count, and one with a carrier trapped elsewhere 0.5 eV. Charges that weren't tried can be lower, as the film itself can trap further carriers. A bond is any contact within 0.45 Å of the covalent radii's sum that no third atom bridges at over 80°. But two cations, or two anions, that have two N or O neighbours in common count as bonded only if they share a filled orbital near the gap. Formation energies have the Fermi level at the method's own valence edge, and exchange atoms with fcc Cu and Si. They leave out what the glass itself gained, where undoing the defect shows a gain. If the Cu held all the change, its formal valence would be the charge plus 4. An atom's spin or share is that in its Voronoi cell. Where a state lists contacts between the film's cations, two that have an N or O neighbour in common appear only if they share a filled orbital near the gap. A real bond can be missing from that list.", "charges_tried": ["0", "−1", "−2"], "charges_left_out_as_too_large_for_the_cell": ["−3"], "site": "2 of 6", "place_angstrom": [5.29, 8.89, 5.67], "bonds_of_the_Si_that_was_there_in_r2scan": "O at 1.58, O at 1.60, O at 1.60, O at 1.62 Å", "the_host_cells_atoms_by_number_of_bonds_in_r2scan": {"N": {"3": 20}, "O": {"2": 50}, "Si": {"4": 40}}, "structure_before_relaxing_made_from_the_r2scan_host": {"lattice_angstrom": [[11.634, -0.256, 0.171], [-0.246, 10.845, -0.217], [0.17, -0.221, 11.274]], "positions_angstrom": {"N1": [8.32, 10.47, 7.7], "N2": [6.98, 2.44, 10.48], "N3": [9.08, 9.71, 2.35], "N4": [3.96, 1.21, 9.97], "N5": [8.33, 8.08, 0.65], "N6": [2.62, 1.89, 1.25], "N7": [1.81, 10.09, 5.14], "N8": [1.41, 1.36, 3.61], "N9": [5.89, -0.08, 9.21], "N10": [10.74, 10.32, 4.77], "N11": [5.42, 3.19, 5.36], "N12": [10.48, 3.26, 8.0], "N13": [1.07, 9.55, 2.85], "N14": [8.21, -0.28, 4.99], "N15": [11.22, 9.08, 0.45], "N16": [10.86, 7.43, 2.22], "N17": [5.6, 4.95, 9.58], "N18": [10.18, 1.37, 3.58], "N19": [5.34, 3.08, 8.09], "N20": [-0.11, 7.8, 4.72], "O21": [5.24, 10.31, 4.9], "O22": [11.15, 0.43, 7.83], "O23": [4.52, 2.61, 2.85], "O24": [7.87, 3.74, 8.15], "O25": [1.38, 0.36, 10.49], "O26": [5.9, 7.86, 4.61], "O27": [11.75, 2.07, 5.91], "O28": [9.12, 4.36, 5.88], "O29": [1.71, 5.86, 5.17], "O30": [5.25, 1.02, 0.85], "O31": [6.88, 5.55, 5.53], "O32": [10.81, 0.75, 0.96], "O33": [8.95, 2.41, 1.3], "O34": [11.31, 6.09, 7.1], "O35": [4.63, 5.37, 6.89], "O36": [10.32, 8.5, 7.99], "O37": [0.43, 4.8, 9.52], "O38": [9.09, 1.88, 6.39], "O39": [10.16, 10.27, 9.82], "O40": [7.41, 8.49, 9.22], "O41": [11.44, 5.17, 3.67], "O42": [3.54, 6.33, 0.11], "O43": [1.93, 2.99, 10.53], "O44": [6.6, 1.35, 3.65], "O45": [4.68, 5.6, 4.21], "O46": [3.8, 8.44, 5.98], "O47": [1.3, 2.67, 8.06], "O48": [5.39, 4.92, 1.01], "O49": [9.62, 3.59, 10.44], "O50": [6.78, 3.88, 3.09], "O51": [9.83, 5.87, 9.06], "O52": [6.67, 6.44, 2.63], "O53": [2.02, 3.88, 3.31], "O54": [6.73, 1.18, 6.71], "O55": [2.93, 9.96, 7.92], "O56": [6.09, 7.11, 11.06], "O57": [4.26, 7.54, 2.4], "O58": [2.06, 6.27, 2.49], "O59": [3.76, 0.11, 2.95], "O60": [8.78, 6.82, 6.79], "O61": [7.9, 4.72, 0.89], "O62": [6.95, 9.66, 11.48], "O63": [6.14, 9.01, 7.02], "O64": [4.24, 1.04, 7.07], "O65": [9.13, 6.36, 4.19], "O66": [6.45, 9.67, 2.68], "O67": [0.09, 3.08, 1.82], "O68": [2.95, 4.62, 8.71], "O69": [2.01, 8.18, 0.84], "O70": [1.51, 8.06, 6.86], "Si71": [2.51, 9.27, 6.49], "Si72": [1.54, 2.6, 2.43], "Si73": [11.56, 1.11, 4.63], "Si74": [6.72, -0.16, 4.16], "Si75": [0.34, 9.4, 4.43], "Si76": [10.49, 4.37, 9.31], "Si77": [3.0, 7.06, 1.46], "Si78": [7.26, 8.17, 10.78], "Si79": [9.61, -0.23, 3.99], "Si80": [10.37, 1.9, 1.97], "Si81": [0.77, 6.97, 5.93], "Si82": [4.51, 4.57, 8.3], "Si83": [0.61, 8.67, 1.5], "Si84": [8.27, 3.31, 0.14], "Si85": [5.83, 2.75, 3.75], "Si86": [5.39, 4.93, 5.53], "Si87": [6.72, 4.99, 1.93], "Si88": [8.46, 5.8, 5.57], "Si89": [2.5, 1.51, 10.84], "Si90": [2.34, -0.09, 3.72], "Si91": [1.65, 3.8, 9.18], "Si92": [5.25, 5.72, 11.05], "Si93": [8.2, 0.55, 6.51], "Si94": [1.43, 5.33, 3.64], "Si95": [11.58, -0.48, 11.16], "Si96": [4.25, 0.28, 8.54], "Si97": [6.59, 3.53, 9.15], "Si98": [11.54, 2.0, 7.51], "Si99": [5.68, 1.1, 10.53], "Si100": [7.59, 9.44, 1.58], "Si101": [9.94, 10.1, 8.23], "Si102": [10.06, 6.89, 7.78], "Si103": [6.86, 9.72, 8.29], "Si104": [9.06, 3.33, 7.1], "Si105": [5.33, 6.9, 3.45], "Si106": [5.42, 2.12, 6.72], "Si107": [4.08, 1.36, 1.93], "Si108": [10.67, 6.61, 3.7], "Si109": [9.84, 8.48, 1.32], "Cu110": [5.29, 8.89, 5.67]}}, "gap_in_hse06_ev": 5.33, "gap_in_r2scan_ev": 4.35, "levels": [{"charges": "0/−1", "above_valence_edge_in_hse06_ev": null, "below_conduction_edge_in_hse06_ev": null, "notes_on_hse06": ["Here there is no value, as our model of point charges can't reliably place the carriers of charge 0 and −1."]}, {"charges": "−1/−2", "above_valence_edge_in_hse06_ev": null, "below_conduction_edge_in_hse06_ev": null, "notes_on_hse06": ["Here there is no value, as our model of point charges can't reliably place the carriers of charge −1."]}], "states_in_hse06": [{"charge": "0", "unpaired_electrons": 1, "carriers": "bound, but perhaps away from the defect", "lowest_of_the_charges_tried_at_fermi_levels": "unknown, as one charge has no reliable energy", "bonds_of_the_added_Cu": "O at 1.77, O at 1.91, N at 2.10 Å", "atoms_with_most_spin": [{"atom": "N5", "spin": -0.82, "from_the_added_atom_angstrom": 5.8, "bonds": "Si at 1.70, Si at 1.71 Å"}, {"atom": "Cu110", "spin": 0.71}, {"atom": "N19", "spin": 0.66, "from_the_added_atom_angstrom": 5.7, "bonds": "Si at 1.76, Si at 1.78, Si at 1.83 Å"}, {"atom": "O64", "spin": 0.21, "from_the_added_atom_angstrom": 4.5, "bonds": "Si at 1.65, Si at 1.68 Å"}], "other_minima": [{"uncorrected_energy_over_this_in_hse06_ev": 0.0, "unpaired_electrons": 3, "carriers": "some trapped elsewhere in the film"}], "unpaired_electrons_tried_in_either_method": [1, 3], "starts": {"HSE06": 6, "r²SCAN": 23}, "largest_force_ev_per_angstrom": 0.018, "relaxed_positions_of_atoms_that_moved_over_0.15_angstrom": {"N3": [8.67, 9.22, 2.66], "N5": [8.76, 7.73, 0.22], "N8": [1.27, 1.26, 3.53], "N10": [10.66, 10.17, 4.73], "N11": [5.54, 3.54, 5.31], "N14": [8.02, -0.25, 5.16], "N15": [11.04, 9.27, 0.77], "N17": [5.36, 4.69, 9.68], "N18": [10.04, 1.09, 3.46], "N19": [5.32, 3.12, 7.87], "O21": [5.17, 11.77, 4.88], "O23": [4.88, 2.68, 2.77], "O25": [1.39, 0.31, 10.74], "O26": [6.15, 8.21, 3.84], "O27": [11.62, 2.01, 5.77], "O28": [8.82, 4.33, 5.86], "O29": [1.81, 5.75, 5.07], "O31": [6.86, 6.04, 5.62], "O32": [10.46, 0.9, 0.7], "O33": [8.83, 2.58, 1.4], "O34": [11.61, 6.14, 7.21], "O35": [4.7, 5.54, 7.02], "O36": [10.47, 8.5, 7.88], "O39": [10.36, 10.12, 9.75], "O40": [7.61, 8.93, 9.69], "O42": [3.63, 6.62, 0.04], "O43": [1.95, 2.89, 10.42], "O44": [7.23, 2.03, 3.73], "O45": [4.61, 6.11, 4.45], "O46": [4.07, 8.63, 5.16], "O47": [1.21, 2.67, 7.93], "O48": [5.4, 5.37, 1.18], "O50": [6.78, 4.56, 3.18], "O52": [7.29, 7.04, 2.08], "O54": [6.82, 1.35, 7.03], "O55": [3.43, 9.83, 7.56], "O56": [6.37, 6.85, 10.54], "O57": [3.94, 7.82, 2.5], "O58": [2.12, 6.09, 2.35], "O59": [3.74, 0.25, 3.02], "O60": [9.01, 6.79, 6.78], "O61": [7.8, 4.81, 0.74], "O62": [6.63, 8.83, 12.16], "O63": [6.34, 8.94, 7.28], "O64": [4.22, 1.32, 7.25], "O66": [6.3, 10.38, 2.82], "O67": [0.0, 2.94, 1.86], "O68": [2.83, 4.58, 8.56], "O69": [1.79, 8.11, 0.77], "O70": [2.04, 7.9, 6.62], "Si71": [2.87, 9.21, 6.15], "Si73": [11.42, 0.97, 4.54], "Si74": [6.72, 0.56, 4.21], "Si78": [7.38, 8.01, 10.99], "Si79": [9.44, -0.46, 4.02], "Si80": [10.2, 1.86, 1.94], "Si81": [1.0, 6.9, 5.9], "Si85": [6.09, 3.2, 3.71], "Si86": [5.43, 5.25, 5.59], "Si87": [6.87, 5.51, 1.86], "Si93": [8.19, 0.6, 6.68], "Si98": [11.45, 2.01, 7.38], "Si100": [6.95, 8.84, 2.43], "Si102": [10.27, 6.89, 7.78], "Si103": [6.98, 9.77, 8.48], "Si105": [4.6, 7.66, 3.97], "Si106": [5.46, 2.07, 6.38], "Si109": [9.69, 8.41, 1.48], "Cu110": [6.64, 8.93, 5.53]}}, {"charge": "−1", "unpaired_electrons": 2, "carriers": "some trapped elsewhere in the film", "lowest_of_the_charges_tried_at_fermi_levels": "unknown, as one charge has no reliable energy", "bonds_of_the_added_Cu": "O at 1.77, O at 1.91, N at 2.10 Å", "atoms_with_most_spin": [{"atom": "N5", "spin": 0.82, "from_the_added_atom_angstrom": 5.8, "bonds": "Si at 1.70, Si at 1.71 Å"}, {"atom": "Cu110", "spin": 0.7}, {"atom": "O63", "spin": 0.14, "from_the_added_atom_angstrom": 1.8, "bonds": "Si at 1.60, Cu at 1.77 Å"}], "other_minima": [{"uncorrected_energy_over_this_in_hse06_ev": 0.08, "unpaired_electrons": 2}], "unpaired_electrons_tried_in_either_method": [0, 2], "starts": {"HSE06": 3, "r²SCAN": 24}, "largest_force_ev_per_angstrom": 0.014, "relaxed_positions_of_atoms_that_moved_over_0.15_angstrom": {"N1": [8.43, 10.5, 7.8], "N3": [8.68, 9.23, 2.68], "N5": [8.76, 7.75, 0.24], "N8": [1.29, 1.25, 3.54], "N10": [10.67, 10.17, 4.75], "N11": [5.51, 3.54, 5.33], "N13": [1.16, 9.45, 2.93], "N14": [8.04, -0.23, 5.17], "N15": [11.04, 9.28, 0.79], "N17": [5.39, 4.74, 9.69], "N18": [10.05, 1.09, 3.47], "N19": [5.31, 3.11, 7.92], "O21": [5.21, 11.82, 4.87], "O23": [4.89, 2.67, 2.77], "O25": [1.38, 0.3, 10.75], "O26": [6.15, 8.24, 3.85], "O27": [11.64, 2.0, 5.78], "O28": [8.85, 4.33, 5.87], "O29": [1.79, 5.73, 5.07], "O31": [6.85, 6.03, 5.64], "O32": [10.45, 0.88, 0.7], "O33": [8.83, 2.59, 1.39], "O34": [11.6, 6.13, 7.2], "O35": [4.64, 5.55, 7.02], "O36": [10.48, 8.5, 7.87], "O39": [10.37, 10.1, 9.76], "O40": [7.62, 8.97, 9.71], "O42": [3.63, 6.65, 0.06], "O43": [1.92, 2.87, 10.43], "O44": [7.26, 2.07, 3.73], "O45": [4.61, 6.13, 4.47], "O46": [4.08, 8.65, 5.2], "O47": [1.24, 2.68, 7.93], "O48": [5.4, 5.4, 1.19], "O50": [6.76, 4.58, 3.19], "O52": [7.29, 7.05, 2.1], "O54": [6.83, 1.35, 7.04], "O55": [3.38, 9.73, 7.67], "O56": [6.36, 6.9, 10.57], "O57": [3.93, 7.84, 2.53], "O58": [2.12, 6.1, 2.35], "O60": [9.0, 6.79, 6.8], "O61": [7.8, 4.81, 0.76], "O62": [6.64, 8.86, 12.18], "O63": [6.36, 8.94, 7.29], "O66": [6.34, 10.42, 2.83], "O67": [0.0, 2.92, 1.85], "O69": [1.79, 8.11, 0.79], "O70": [2.03, 7.88, 6.61], "Si71": [2.87, 9.2, 6.2], "Si73": [11.43, 0.97, 4.55], "Si74": [6.75, 0.61, 4.22], "Si78": [7.38, 8.04, 11.0], "Si79": [9.45, -0.46, 4.04], "Si80": [10.19, 1.86, 1.93], "Si81": [1.0, 6.89, 5.9], "Si85": [6.08, 3.2, 3.74], "Si86": [5.4, 5.25, 5.63], "Si87": [6.86, 5.52, 1.87], "Si93": [8.2, 0.62, 6.7], "Si100": [6.96, 8.86, 2.45], "Si102": [10.27, 6.89, 7.78], "Si103": [6.98, 9.79, 8.49], "Si105": [4.6, 7.67, 4.0], "Si106": [5.42, 2.07, 6.47], "Si107": [4.19, 1.45, 1.98], "Si109": [9.69, 8.41, 1.5], "Cu110": [6.63, 8.97, 5.54]}}, {"charge": "−2", "unpaired_electrons": 1, "carriers": "on or beside the defect", "lowest_of_the_charges_tried_at_fermi_levels": "unknown, as one charge has no reliable energy", "formation_energy_in_r2scan_ev": 10.65, "correction_included_in_hse06_ev": 1.09, "bonds_of_the_added_Cu": "O at 1.79, O at 1.82, O at 1.98 Å", "atoms_with_most_spin": [{"atom": "Cu110", "spin": 0.73}, {"atom": "O46", "spin": 0.12, "from_the_added_atom_angstrom": 1.8, "bonds": "Si at 1.58, Cu at 1.82 Å"}], "other_minima": [{"uncorrected_energy_over_this_in_hse06_ev": 0.53, "unpaired_electrons": 1}], "unpaired_electrons_tried_in_either_method": [1], "starts": {"HSE06": 2, "r²SCAN": 18}, "largest_force_ev_per_angstrom": 0.029, "relaxed_positions_of_atoms_that_moved_over_0.15_angstrom": {"N1": [8.38, 10.45, 7.86], "N3": [8.71, 9.37, 2.66], "N5": [8.69, 7.72, 0.37], "N6": [2.75, 1.96, 1.32], "N11": [5.4, 3.58, 5.34], "N13": [1.2, 9.44, 2.97], "N14": [8.1, -0.17, 5.19], "N15": [11.07, 9.34, 0.83], "N17": [5.46, 4.85, 9.53], "N18": [10.12, 1.16, 3.51], "N19": [5.31, 3.13, 7.9], "N20": [0.0, 7.74, 4.82], "O21": [5.24, 11.91, 4.85], "O23": [4.94, 2.53, 2.81], "O25": [1.37, 0.4, 10.75], "O26": [6.12, 8.61, 3.64], "O28": [8.92, 4.31, 5.87], "O29": [1.83, 5.77, 5.07], "O31": [6.9, 5.97, 5.62], "O32": [10.45, 0.93, 0.72], "O33": [8.86, 2.63, 1.41], "O34": [11.66, 6.16, 7.23], "O35": [4.6, 5.6, 6.92], "O36": [10.48, 8.51, 7.91], "O38": [9.18, 1.85, 6.53], "O39": [10.36, 10.11, 9.8], "O40": [7.45, 8.85, 9.74], "O42": [3.49, 6.47, -0.07], "O44": [7.41, 2.27, 4.03], "O45": [4.8, 6.21, 4.31], "O46": [4.18, 9.01, 5.45], "O48": [5.19, 4.96, 0.96], "O50": [6.67, 4.4, 3.12], "O51": [9.99, 5.89, 9.05], "O52": [6.54, 6.7, 2.3], "O54": [6.84, 1.37, 7.03], "O55": [3.15, 9.85, 7.86], "O56": [6.24, 6.88, 10.89], "O57": [4.08, 7.7, 2.21], "O58": [2.11, 6.11, 2.33], "O60": [9.05, 6.77, 6.8], "O61": [7.73, 4.79, 0.72], "O62": [6.66, 8.95, 12.24], "O63": [6.29, 8.84, 7.34], "O66": [6.49, 10.93, 2.72], "O68": [2.88, 4.58, 8.55], "O69": [1.77, 8.12, 0.77], "O70": [2.07, 7.92, 6.62], "Si71": [2.89, 9.31, 6.31], "Si74": [6.9, 0.78, 4.37], "Si77": [2.88, 7.08, 1.3], "Si78": [7.4, 7.99, 11.12], "Si79": [9.5, -0.38, 4.09], "Si81": [1.05, 6.93, 5.91], "Si83": [0.51, 8.72, 1.62], "Si85": [6.03, 3.12, 3.84], "Si86": [5.42, 5.3, 5.55], "Si87": [6.58, 5.19, 1.75], "Si93": [8.21, 0.59, 6.76], "Si95": [11.51, -0.42, 11.29], "Si100": [7.01, 9.44, 2.43], "Si102": [10.31, 6.89, 7.8], "Si103": [6.9, 9.7, 8.51], "Si105": [5.29, 7.26, 3.18], "Si106": [5.4, 2.08, 6.49], "Si107": [4.22, 1.36, 1.99], "Si109": [9.66, 8.43, 1.44], "Cu110": [6.0, 9.05, 5.58]}}], "notes_on_the_results": {"warnings": ["HSE06 often shares a hole between two O in silica, as at five of our six sites of Al there, where spin resonance finds it on one."]}}